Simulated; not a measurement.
{"formula": "C14H10O4", "space_group": "P2/c", "property": "orbital make-up of the electronic states", "method": {"name": "r²SCAN+rVV10, with Löwdin's projections of the states", "program": "our DFT code", "known_error": "In our tests on 61 crystals, our DFT code and VASP agreed within 0.05 eV on a centre and 1 point on a share nine times in ten, but another choice of orbitals often changes a share by 10 to 60% of itself, and typically moves a centre by 0.1 eV, or by 0.3 for an early metal's d and 0.7 for a metal's p."}, "notes": ["Our DFT code projects the states on free atoms' orbitals, made orthogonal by Löwdin's method, and our own script averages over energy, so counts and shares are approximate.", "A shell's centre is the mean energy of the middle 80% of its filled states, over all its element's atoms, and its marks are the means around their 10% and 90% points. Its count includes its share of the bonds, so a formally empty shell has one too.", "Energies are from the valence-band top, and states are counted down to −12 eV. A shell may have gaps between its marks, so its centre is a mean and needn't be a level. Weight in a distant band can pull a mark far out, and the centre too.", "The shares of the highest filled and the lowest empty state are means over any states that are degenerate with them. Those within 0.3 eV can differ, since a flatter band nearby can outweigh that state.", "The rest of the states lies in shells that aren't named, such as most elements' outer s, or in no orbital, as between the atoms.", "The remaining notes are on the crystal's structure and ground state.", "In a crystal of molecules, the gap in r²SCAN+rVV10 was typically 35 to 45% narrower than by G₀W₀ in our tests."], "caution": "Some of these results are doubtful; see the notes after them.", "values": {"filled_shells": {"C 2p": {"electrons_per_atom": 2.7, "centre_eV": -4.99, "lower_mark_eV": -9.6, "upper_mark_eV": -1.3}, "H 1s": {"electrons_per_atom": 0.6, "centre_eV": -6.18, "lower_mark_eV": -10.2, "upper_mark_eV": -3.3}, "O 2p": {"electrons_per_atom": 4.6, "centre_eV": -4.54, "lower_mark_eV": -8.7, "upper_mark_eV": -1.8}}, "shares_within_0.3_eV_of_the_valence_band_top_percent": {"C 2p": 98, "O 2p": 1, "the rest": 1}, "shares_within_0.3_eV_of_the_conduction_band_bottom_percent": {"C 2p": 77, "O 2p": 16, "H 1s": 1, "the rest": 7}, "shares_of_the_highest_filled_state_percent": {"C 2p": 99, "O 2p": 1, "the rest": 1}, "shares_of_the_lowest_empty_state_percent": {"C 2p": 75, "O 2p": 16, "H 1s": 1, "the rest": 8}}, "structure": {"cell": {"a": 6.433, "b": 3.587, "c": 23.048, "beta": 102.82}, "sites": [["C", "4g", 0.0175, 0.1161, 0.2195], ["C", "4g", 0.0862, 0.0978, 0.1035], ["C", "4g", 0.108, 0.221, 0.3861], ["C", "4g", 0.1419, 0.2305, 0.3284], ["C", "4g", 0.2116, 0.0061, 0.7084], ["C", "4g", 0.2462, 0.0152, 0.6511], ["C", "4g", 0.2811, 0.6555, 0.9356], ["H", "4g", 0.1105, 0.0912, 0.0585], ["H", "4g", 0.2934, 0.3318, 0.3216], ["H", "4g", 0.3335, 0.1049, 0.7456], ["H", "4g", 0.3722, 0.3761, 0.5207], ["H", "4g", 0.3958, 0.1172, 0.6429], ["O", "4g", 0.2481, 0.2799, 0.4889], ["O", "4g", 0.4443, 0.496, 0.427]], "relaxed_in": "r²SCAN+rVV10", "starting_structure": "a measured one from the Crystallography Open Database"}, "ground_state": {"method": "r²SCAN+rVV10", "program": "our DFT code", "energy_above_hull_meV_per_atom": 169, "magnetic_order": "none"}, "notes_on_the_results": {"notes": ["What a shell has below the lowest energy that is counted, as in the 2s bands of N, O and F, is left out, so its count can be short. That limit may run through a band here, so the marks and centres of H 1s may depend on it.", "The remaining notes are on the crystal's structure and ground state.", "Its volume ends 8% smaller than in the measured structure from which it began. The calculation leaves out thermal and zero-point expansion."]}, "run_times": {"this_property": ["Our DFT code, r²SCAN+rVV10 single point with density of states (56 atoms, 84 k-points, 432-point k-mesh for the density of states): 90 s on 16 vCPUs (AMD EPYC)."]}}